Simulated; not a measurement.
{"formula": "LaTe3", "space_group": "Cmcm", "property": "sound speeds, the Debye temperature, and rough estimates of the thermal conductivity", "method": {"name": "Christoffel's equation for sound, starting from the crystal as relaxed in PBEsol", "program": "dft", "run_in": "PBEsol", "by_quantity": ["Debye temperature, longitudinal speed of sound, transverse speed of sound: PBEsol, from the elastic constants"], "in_general": "The elastic constants, from strained cells in the ground state's own method, give the speeds and the Debye temperature. Cahill's model gives the conductivity of a glass, and Slack's formula a rough one for the crystal, with no scattering calculated and the anharmonicity guessed from Poisson's ratio. In our test on 51 measured crystals, with r²SCAN's elastic constants, Slack's was typically off by a factor of 2.6, either way. The ground state's own program gives the stresses. Our own scripts fit the elastic constants to them, and apply the published formulas.", "caveats": ["PBEsol has no long-range dispersion forces, so any speed that rests on contacts between neutral layers, chains or molecules is unsure."]}, "notes": ["PBEsol has no long-range dispersion forces, so any speed that rests on contacts between neutral layers, chains or molecules is unsure."], "caution": "Some of these results are doubtful; see the notes after them.", "structure": {"cell": {"a": 4.398, "b": 26.286, "c": 4.34}, "sites": [["La", "4c", 0, 0.1694, 0.25], ["Te", "4c", 0, 0.2957, 0.25], ["Te", "4c", 0, 0.5717, 0.25], ["Te", "4c", 0, 0.9288, 0.25]], "relaxed_in": "PBEsol", "starting_structure": "a calculated one from the Materials Project"}, "values": {"longitudinal_sound_speed_of_a_polycrystal_in_km/s": 3.07, "shear_sound_speed_of_a_polycrystal_in_km/s": 1.76, "Debye_mean_of_the_sound_speeds_in_km/s": 1.82, "highest_sound_speed_in_any_direction_in_km/s": 4.38, "lowest_sound_speed_in_any_direction_in_km/s": 1.29, "acoustic_impedance_of_a_polycrystal_in_MRayl": 21.2, "Debye_temperature_from_the_elastic_constants_in_K": 171, "least_lattice_thermal_conductivity_at_300_K_by_Cahill's_model_in_W/(m_K)": 0.36, "lattice_thermal_conductivity_at_300_K_by_Slack's_formula_in_W/(m_K)": null}, "notes_on_the_results": {"notes": ["Sound, from the elastic constants by the DFT code's PBEsol: in a polycrystal 3.07 km/s lengthwise and 1.76 in shear, from a bulk modulus of 36.4 GPa, a shear modulus of 21.4 GPa and a density of 6.91 g/cm³. Its acoustic impedance is 21.2 MRayl.", "The three waves' speeds in km/s are 3.75, 2.81 and 1.29 along a; 2.32, 1.31 and 1.29 along b; 3.72, 2.81 and 1.31 along c. Over all directions they range from 1.29 to 4.38.", "Debye temperature: 171 K, from a mean speed of 1.82 km/s, which is over the single crystal's directions and weights the slowest waves most.", "Cahill's model gives 0.36 W/(m K) at 300 K for the conductivity that its lattice would have as a glass, which is roughly the least that it could have.", "In PBEsol it is a metal, whose electrons carry and scatter heat, so Slack's estimate is left out.", "A strain moves atoms by up to 0.10 Å, so a constant may depend on the strain's size."]}, "run_times": {"this_calculation": ["PBEsol relaxation in a fixed cell for the elastic constants, 15 runs (8 atoms, 16×16×16 k-mesh): from 78 s (3 steps) to 10 min (6 steps) on 16 vCPUs, summing to 70 min.", "PBEsol single point for the elastic constants (8 atoms, 16×16×16 k-mesh): 30 s on 16 vCPUs (AMD EPYC).", "Together these used 19 vCPU-hours."]}}